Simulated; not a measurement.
{"material": "amorphous SiO₂/largely crystalline HfO₂ with an oxide layer of 75% Ge and 25% Pm", "family": "dipole layers between amorphous silica and largely crystalline hafnia", "design": {"dopant": "Ge", "codopant": "Pm", "share": 25}, "added_cations_1e14_per_cm2": {"Ge": 5.44, "Pm": 1.81}, "method": "Learned potentials made this structure. NEP89 quenched the two films, and PET-MAD relaxed them, and then, with every mass set to 25 u, melted the middle of the stack at 5000 K, held it at 3200 K for 4.5 ps, cooled it to 1400 K in 9 ps and then to 100 K, and relaxed it. r²SCAN in our DFT code at 500 eV (PAW, Γ point, dipole correction) then relaxed it for up to 12 steps, towards 0.12 eV/Å. Atoms tagged 0 stayed where the potentials put them, and those tagged 2 moved as one body. The undoped stacks' and crystalline oxides' values were calculated beforehand in our DFT code, with the same PAW files. A threshold shift is the vacuum step of a blank, which is the same stack with a layer of HfO₂, less this stack's. The learned potential is poor for open 4f shells, so it melted La in place of Pm, and only the DFT relaxation tells the two apart. There Pm is trivalent, with its 4f electrons held in the core, so their levels are left out of the gap.", "check_against_measurements": "This method missed its check: for six elements, differences between mean shifts were 0.32 V off, where 0.25 was allowed and predicting no change gives 0.44. That supports a large change's direction, and not its size. The other quantities are unchecked. No measured shift was compared for Ge. No measured shift was compared for Pm.", "limits": "There is no silicon channel, gate metal or fixed charge, and the layer was put at the interface by hand. The potentials have no explicit long-range electrostatics. PET-MAD's energies favour large dipoles more than r²SCAN's do, so it probably exaggerates differences between layers. The slab's free faces can set its gap. The melt's height is fixed by an assumed volume for each oxide, which the added thickness mostly repeats.", "note": "This is one small glass. Its step scatters from glass to glass by 0.6 to 1.2 V, depending on the layer, so only the mean of many is a prediction. A state's shares are as our DFT code divides it among the atoms, and another division would give other shares.", "caution": "Some of these results are doubtful; see the notes after them.", "zero_of_the_shifts": "The blank only adds HfO₂ to HfO₂, which should shift nothing, yet its vacuum step lies 0.26 ± 0.05 V from that of the stack with no layer, for an unknown cause. So the zero of these shifts is unsure by about that much, and those from the blank were mostly more negative than the measured ones. This layer's mean shift is negative from the blank and positive from the stack with no layer, so the calculation doesn't show which way it moves a threshold.", "threshold_shift_of_all_cells_V": {"mean": -0.128, "standard_error": 0.075, "cells": 126, "mean_from_the_stack_with_no_layer": 0.147}, "r2SCAN": {"vacuum_step_hafnia_less_silica_eV": -1.024, "slab_gap_eV": 3.612, "highest_filled_state_shares": {"Si": 0.0, "O": 0.95, "Hf": 0.05, "Ge": 0.0, "Pm": 0.0}, "lowest_empty_state_shares": {"Si": 0.02, "O": 0.58, "Hf": 0.17, "Ge": 0.21, "Pm": 0.02}, "threshold_shift_V": 0.172, "largest_force_left_eV_per_angstrom": 0.108, "dopants": {"Ge": {"effective_coordination_number": 4.13, "oxygen_bond_angstrom": 1.767, "share_of_its_oxygens_on_Si": 0.3, "share_of_its_oxygens_on_Hf": 0.45}, "Pm": {"effective_coordination_number": 6.08, "oxygen_bond_angstrom": 2.406, "share_of_its_oxygens_on_Si": 0.47, "share_of_its_oxygens_on_Hf": 0.6}}, "Si_O_Si_bridges": 42, "oxygens_on_one_Si": 12, "O_O_bonds": 0}, "structure_from_the_learned_potentials": {"cell_angstrom": [10.5, 10.5, 29.0], "elements": "Si O Si O O O O O O Si O O O O Si Si O Si O Si O O O O Si O Si Si O O Si O O Si Si Si O O O Si O Si O O O Si Si Si Si O O O O O O O O O O O Si Si O O Si O O Si O O O O O O O Hf Hf O O Hf O O O Hf O O Hf O Hf O O Hf O Hf O O Hf Hf O O Hf O O Hf O O O O Hf Hf Hf O O O O O Hf O Hf O O O O O O O O Hf Hf O O O Hf Hf Hf O O O O O O Hf Hf O O O Ge O Pm Ge Ge O O O O O O Ge Pm O O O Ge O Ge O O", "tags": "00010100001101010001111001111001111101100101001000011001000111011110001111212111112121212121211111221211212122221112212222211211122122121222122211111111111111111111111", "positions_angstrom": [[9.522, 5.212, 6.332], [1.116, 10.161, 7.542], [8.882, 2.516, 6.325], [2.155, 0.274, 12.555], [2.77, 6.05, 5.499], [8.902, 1.456, 10.388], [8.828, 3.955, 5.548], [6.67, 3.954, 8.898], [2.35, 8.626, 5.617], [1.227, 9.735, 5.952], [6.817, 10.44, 18.234], [4.623, 5.601, 15.272], [7.623, 1.512, 6.058], [4.491, 8.347, 9.895], [9.323, 7.994, 6.271], [3.398, 4.457, 9.066], [2.025, 3.406, 5.237], [4.542, 7.228, 8.782], [2.175, 1.933, 7.287], [2.997, 0.524, 11.152], [8.016, 7.515, 14.933], [0.858, 1.947, 9.42], [1.396, 4.776, 16.358], [5.944, 7.46, 7.964], [6.15, 8.318, 6.584], [4.376, 10.212, 11.543], [10.191, 7.169, 12.012], [9.616, 7.939, 9.347], [2.581, 0.115, 9.604], [8.635, 5.38, 7.699], [1.447, 2.0, 5.83], [7.445, 9.949, 10.652], [6.5, 2.352, 10.751], [7.62, 8.426, 11.16], [8.094, 2.701, 11.04], [1.504, 2.896, 10.615], [1.71, 0.561, 5.109], [4.292, 3.135, 9.304], [6.212, 8.133, 11.875], [3.375, 7.465, 6.067], [9.518, 6.581, 5.489], [0.807, 6.216, 16.828], [7.717, 8.217, 6.164], [4.289, 5.768, 9.432], [3.365, 7.484, 7.693], [2.111, 4.739, 6.213], [2.417, 1.124, 13.938], [8.258, 4.146, 8.674], [6.875, 0.624, 7.224], [3.033, 4.495, 7.508], [9.944, 7.774, 7.777], [6.967, 5.421, 13.357], [0.473, 3.157, 11.807], [5.924, 9.937, 6.676], [8.842, 2.826, 7.923], [9.843, 9.529, 9.712], [4.935, 7.755, 5.612], [0.576, 4.932, 6.711], [10.242, 9.147, 5.583], [10.485, 7.036, 10.406], [8.578, 0.056, 9.654], [5.808, 2.688, 9.312], [5.98, 1.523, 8.216], [1.047, 7.656, 12.718], [4.704, 8.615, 11.455], [8.697, 4.025, 10.253], [8.066, 7.596, 9.81], [1.67, 0.915, 8.44], [10.326, 1.927, 5.953], [8.086, 10.448, 8.069], [2.067, 4.302, 9.972], [3.767, 7.596, 12.271], [1.664, 9.964, 17.144], [4.328, 10.122, 17.373], [1.393, 4.622, 23.886], [5.317, 9.262, 18.978], [8.398, 6.067, 22.356], [5.015, 3.475, 13.364], [8.97, 8.304, 17.602], [10.208, 5.09, 19.663], [8.941, 4.85, 15.296], [1.111, 3.636, 19.432], [6.641, 2.231, 21.88], [10.297, 1.906, 19.505], [1.386, 2.178, 23.823], [4.629, 7.545, 17.492], [3.142, 3.474, 23.462], [1.363, 6.196, 20.193], [6.643, 3.481, 23.467], [9.729, 0.389, 18.242], [4.896, 9.872, 23.883], [2.659, 0.485, 18.686], [10.14, 7.474, 21.865], [3.035, 6.942, 19.492], [8.349, 0.991, 20.201], [9.506, 2.387, 16.114], [8.36, 9.527, 18.974], [0.074, 0.701, 16.354], [6.646, 10.201, 22.069], [8.399, 9.879, 23.88], [6.539, 1.936, 19.633], [3.146, 4.945, 22.071], [2.5, 5.321, 13.636], [6.587, 5.717, 19.573], [10.143, 10.2, 22.059], [6.817, 2.427, 17.692], [3.141, 2.224, 21.875], [3.663, 5.209, 18.18], [4.896, 0.816, 22.36], [10.146, 8.728, 23.449], [1.394, 0.812, 22.348], [10.135, 2.228, 21.869], [3.765, 2.11, 18.283], [10.15, 5.89, 17.898], [8.44, 5.878, 20.238], [8.394, 2.186, 23.832], [4.896, 6.063, 22.359], [9.075, 3.481, 18.816], [3.147, 8.726, 23.453], [6.656, 7.479, 21.874], [3.15, 7.472, 21.87], [3.148, 10.197, 22.062], [4.89, 4.624, 23.891], [2.609, 2.78, 13.76], [3.225, 8.94, 19.316], [1.396, 7.431, 23.818], [1.254, 1.851, 17.742], [3.062, 8.688, 16.564], [8.18, 3.605, 16.817], [8.406, 7.435, 23.831], [6.645, 4.952, 22.077], [6.889, 8.116, 19.343], [8.394, 0.82, 22.354], [1.395, 6.058, 22.352], [2.458, 3.56, 17.737], [4.889, 2.181, 23.836], [3.66, 3.353, 16.024], [4.901, 7.432, 23.829], [8.395, 4.629, 23.887], [10.145, 4.946, 22.066], [4.837, 6.44, 20.211], [6.651, 8.729, 23.459], [10.141, 3.475, 23.458], [1.397, 9.872, 23.873], [6.52, 5.446, 17.524], [3.514, 0.454, 14.908], [8.398, 6.027, 14.129], [2.871, 7.967, 14.818], [5.167, 1.554, 16.208], [6.724, 3.704, 13.618], [2.558, 7.083, 13.373], [8.876, 8.149, 12.193], [1.976, 7.157, 17.543], [2.879, 2.136, 11.114], [1.373, 0.789, 20.177], [6.136, 3.847, 19.774], [9.718, 5.856, 12.912], [9.294, 8.214, 15.91], [0.295, 3.603, 13.954], [8.07, 2.942, 12.676], [5.05, 0.534, 20.076], [0.183, 7.135, 15.635], [4.875, 5.829, 16.965], [6.885, 3.076, 15.239], [3.71, 4.161, 14.398], [9.553, 9.816, 15.39], [0.946, 1.248, 14.64]]}, "structure_after_r2SCAN": {"cell_angstrom": [10.5, 10.5, 29.0], "elements": "Si O Si O O O O O O Si O O O O Si Si O Si O Si O O O O Si O Si Si O O Si O O Si Si Si O O O Si O Si O O O Si Si Si Si O O O O O O O O O O O Si Si O O Si O O Si O O O O O O O Hf Hf O O Hf O O O Hf O O Hf O Hf O O Hf O Hf O O Hf Hf O O Hf O O Hf O O O O Hf Hf Hf O O O O O Hf O Hf O O O O O O O O Hf Hf O O O Hf Hf Hf O O O O O O Hf Hf O O O Ge O Pm Ge Ge O O O O O O Ge Pm O O O Ge O Ge O O", "tags": "00010100001101010001111001111001111101100101001000011001000111011110001111212111112121212121211111221211212122221112212222211211122122121222122211111111111111111111111", "positions_angstrom": [[9.522, 5.212, 6.332], [1.116, 10.161, 7.542], [8.882, 2.516, 6.325], [2.024, 0.234, 12.427], [2.77, 6.05, 5.499], [8.904, 1.423, 10.375], [8.828, 3.955, 5.548], [6.67, 3.954, 8.898], [2.35, 8.626, 5.617], [1.227, 9.735, 5.952], [6.716, 10.147, 18.089], [4.515, 5.45, 15.148], [7.623, 1.512, 6.058], [4.509, 8.372, 9.868], [9.323, 7.994, 6.271], [3.388, 4.455, 9.072], [2.025, 3.406, 5.237], [4.542, 7.228, 8.782], [2.175, 1.933, 7.287], [2.969, 0.501, 11.11], [7.945, 7.313, 14.849], [0.847, 1.926, 9.416], [1.274, 4.481, 16.184], [5.944, 7.46, 7.964], [6.15, 8.318, 6.584], [4.328, 10.188, 11.562], [10.11, 7.063, 11.98], [9.577, 7.906, 9.341], [2.613, 0.114, 9.555], [8.635, 5.38, 7.699], [1.447, 2.0, 5.83], [7.429, 9.925, 10.655], [6.504, 2.343, 10.743], [7.57, 8.394, 11.15], [8.109, 2.672, 11.023], [1.48, 2.878, 10.618], [1.71, 0.561, 5.109], [4.293, 3.142, 9.309], [6.161, 8.12, 11.876], [3.375, 7.465, 6.067], [9.518, 6.581, 5.489], [0.699, 5.922, 16.678], [7.717, 8.217, 6.164], [4.273, 5.773, 9.438], [3.365, 7.484, 7.693], [2.111, 4.739, 6.213], [2.315, 1.096, 13.797], [8.258, 4.146, 8.674], [6.875, 0.624, 7.224], [3.033, 4.495, 7.508], [9.944, 7.774, 7.777], [6.843, 5.264, 13.271], [0.408, 3.103, 11.773], [5.924, 9.937, 6.676], [8.842, 2.826, 7.923], [9.822, 9.487, 9.727], [4.935, 7.755, 5.612], [0.576, 4.932, 6.711], [10.242, 9.147, 5.583], [10.414, 6.953, 10.373], [8.567, 0.023, 9.656], [5.806, 2.69, 9.31], [5.98, 1.523, 8.216], [0.955, 7.569, 12.686], [4.656, 8.594, 11.441], [8.696, 4.008, 10.249], [8.015, 7.588, 9.782], [1.67, 0.915, 8.44], [10.326, 1.927, 5.953], [8.086, 10.448, 8.069], [2.053, 4.282, 9.972], [3.677, 7.549, 12.162], [1.588, 9.73, 17.025], [4.259, 9.852, 17.162], [1.249, 4.274, 23.71], [5.247, 8.936, 18.759], [8.254, 5.719, 22.18], [4.888, 3.373, 13.193], [8.948, 8.089, 17.444], [10.086, 4.804, 19.49], [8.818, 4.609, 15.161], [0.998, 3.358, 19.285], [6.497, 1.884, 21.704], [10.189, 1.633, 19.351], [1.242, 1.831, 23.647], [4.568, 7.255, 17.404], [2.998, 3.127, 23.286], [1.234, 5.894, 20.029], [6.499, 3.134, 23.291], [9.6, 0.175, 18.05], [4.752, 9.525, 23.707], [2.615, 0.218, 18.577], [9.996, 7.126, 21.689], [2.916, 6.656, 19.388], [8.222, 0.672, 20.037], [9.409, 2.159, 15.942], [8.28, 9.269, 18.823], [0.014, 0.486, 16.209], [6.502, 9.854, 21.893], [8.255, 9.531, 23.704], [6.393, 1.611, 19.453], [3.002, 4.598, 21.895], [2.428, 5.252, 13.521], [6.457, 5.385, 19.436], [9.998, 9.853, 21.883], [6.732, 2.101, 17.533], [2.997, 1.876, 21.699], [3.556, 4.942, 18.049], [4.752, 0.468, 22.184], [10.002, 8.38, 23.273], [1.25, 0.465, 22.172], [9.99, 1.88, 21.693], [3.716, 1.85, 18.095], [10.023, 5.601, 17.727], [8.305, 5.532, 20.075], [8.25, 1.838, 23.656], [4.752, 5.716, 22.183], [8.968, 3.189, 18.653], [3.003, 8.379, 23.277], [6.512, 7.132, 21.698], [3.005, 7.125, 21.694], [3.004, 9.85, 21.886], [4.746, 4.277, 23.715], [2.431, 2.76, 13.666], [3.122, 8.645, 19.094], [1.251, 7.083, 23.642], [1.194, 1.594, 17.611], [2.948, 8.389, 16.53], [8.053, 3.328, 16.672], [8.261, 7.088, 23.655], [6.501, 4.604, 21.901], [6.836, 7.838, 19.188], [8.25, 0.472, 22.178], [1.251, 5.711, 22.176], [2.38, 3.288, 17.58], [4.745, 1.834, 23.66], [3.619, 3.191, 15.894], [4.757, 7.084, 23.653], [8.251, 4.282, 23.711], [10.0, 4.598, 21.89], [4.714, 6.117, 20.063], [6.507, 8.381, 23.283], [9.997, 3.128, 23.282], [1.253, 9.525, 23.697], [6.421, 5.127, 17.387], [3.489, 0.484, 14.68], [8.295, 5.83, 14.024], [2.821, 7.886, 14.714], [5.002, 1.365, 16.088], [6.594, 3.541, 13.511], [2.488, 6.999, 13.277], [8.814, 8.061, 12.172], [1.862, 6.838, 17.426], [2.867, 2.117, 11.096], [1.245, 0.465, 20.003], [5.997, 3.516, 19.593], [9.632, 5.722, 12.833], [9.279, 7.991, 15.758], [0.154, 3.434, 13.931], [8.058, 2.866, 12.661], [4.858, 0.209, 19.877], [0.126, 6.861, 15.481], [4.78, 5.546, 16.844], [6.696, 2.849, 15.115], [3.606, 4.046, 14.262], [9.616, 9.559, 15.188], [0.859, 1.173, 14.529]]}, "notes_on_the_results": {"known_limit": "Where our DFT code holds a lanthanide's 4f shell in the core, it uses pslibrary's PAW files with an added f projector. That projector was set by agreement with VASP, so a repeat in VASP isn't wholly independent. "}, "run_times": ["melt and quench of 2 cells with the learned potential PET-MAD, 64 runs (167 atoms): 2,065 to 4,726 s each on 4 vCPUs (AMD EPYC, Intel Xeon).", "r²SCAN relaxation in our DFT code, 127 runs (167 atoms): 105 to 1,175 s each on 16 vCPUs (AMD EPYC, Intel Xeon).", "HSE06 single point in our DFT code, 4 runs (167 atoms): 451 to 855 s each on 16 vCPUs (AMD EPYC)."]}